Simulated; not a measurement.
{"formula": "YNi(SO4)(OH)3", "space_group": "Pnma", "property": "band gap", "method": {"name": "HSE06, without phonons or spin–orbit coupling", "program": "dft", "known_error": "In our tests on 44 magnetic insulators of 3d metals, HSE06 missed the measured gap, mostly an edge of absorption, by 0.7 eV on average, and was usually too wide."}, "notes": ["Excitations within a partly filled d shell can absorb light far below this gap.", "Coordinates of k are in the reciprocal axes of the conventional cell.", "The remaining notes are on the crystal's structure and ground state.", "r²SCAN+U can choose the wrong magnetic order, or give one to a crystal that really has none."], "values": {"band_gap_eV": 5.7, "gap_type": "indirect, but nearly direct", "valence_top_at": "Γ", "conduction_bottom_at": "zone-boundary point k = (0.5, 0.5, 0)", "least_direct_gap_eV": 5.71, "least_direct_gap_at": "Γ", "sizes_of_the_largest_moments_within_atomic_spheres_μB": {"Ni": 1.72}}, "structure": {"cell": {"a": 6.965, "b": 7.249, "c": 10.301}, "sites": [["Y", "4c", 0.2395, 0.25, 0.1977], ["Ni", "4a", 0, 0, 0], ["H", "4c", 0.23, 0.25, 0.9264], ["H", "8d", 0.0235, 0.0485, 0.7622], ["S", "4c", 0.1205, 0.25, 0.5542], ["O", "4c", 0.0517, 0.25, 0.4171], ["O", "4c", 0.1268, 0.25, 0.9901], ["O", "4c", 0.4602, 0.25, 0.853], ["O", "8d", 0.0467, 0.5665, 0.8081], ["O", "8d", 0.2372, 0.082, 0.576]], "relaxed_in": "r²SCAN+U (U = 2.4 eV on Ni)", "starting_structure": "a measured one from the Crystallography Open Database"}, "ground_state": {"method": "r²SCAN+U", "program": "dft", "energy_above_hull_meV_per_atom": 0, "band_gap_eV": 4.42, "magnetic_order": "antiferromagnetic"}, "run_times": {"this_property": ["HSE06 single point with band energies (52 atoms, 18 k-points, bands at 7 k-points, spin-polarised): 75 s on 32 vCPUs (AMD EPYC)."]}}